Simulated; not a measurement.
{"formula": "K5OCl", "space_group": "C2/c", "property": "Bader charges", "method": {"name": "r²SCAN+rVV10, with Bader's analysis of the density", "program": "our DFT code", "known_error": "In our tests on over 100 crystals, our DFT code's and VASP's mean charges of an element differed by 0.01 e in the median, and by about 0.3 e at most, in perchlorates, where our DFT code's match a calculation with all the electrons."}, "notes": ["Sites are numbered by element in the order of the structure's list, and are given only where an element's atoms differ by 0.05 e or more.", "A Bader charge is not an oxidation state: in a salt it's usually smaller, and in an alloy it also counts how the atoms share the space.", "Our own script averages the atoms' charges, and gives any maximum of the density on a bond between two like atoms of a non-metal or metalloid to those atoms.", "Electrons between the atoms, as in an electride, count as an atom's unless the density has a maximum there."], "values": {"mean_charges_e": {"K": 0.62, "O": -1.54, "Cl": -0.97}, "charges_of_unlike_sites_e": {"K1": 0.72, "K2": 0.72, "K3": 0.47}, "mean_basin_volumes_Å3": {"K": 33.6, "O": 23.8, "Cl": 44.5}, "electrons_outside_the_atoms_per_formula_unit": 0.59}, "structure": {"cell": {"a": 12.947, "b": 8.818, "c": 10.326, "beta": 113.71}, "sites": [["K", "4e", 0, 0.0718, 0.25], ["K", "8f", 0.0162, 0.2866, 0.9681], ["K", "8f", 0.2233, 0.0207, 0.6157], ["O", "4a", 0, 0, 0], ["Cl", "4e", 0, 0.4381, 0.25]], "relaxed_in": "r²SCAN+rVV10", "starting_structure": "a calculated one from the Alexandria database"}, "ground_state": {"method": "r²SCAN+rVV10", "program": "our DFT code", "energy_above_hull_meV_per_atom": 71, "magnetic_order": "none"}, "notes_on_the_results": {"notes": ["The density has maxima away from the nuclei, whose 0.59 electrons per formula unit belong to no atom.", "The basins leave out 12% of the cell, where the density is under 0.001 electrons per bohr³ or belongs to no atom."]}, "run_times": {"this_property": ["Our DFT code, r²SCAN+rVV10 single point with Bader charges (14 atoms, 192 k-points): 38 s on 16 vCPUs (Intel Xeon)."]}}